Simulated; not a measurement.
{"title": "A matched pair for the selective deposition of Mo: MoO₂Cl₂, with no inhibitor, on Mo(110) and on GaN", "precursor": "MoO₂Cl₂ [dichlorodioxomolybdenum]", "co-reactant": "H₂ [hydrogen]", "series": ["Selective deposition: each precursor, with no inhibitor, on two surfaces. The first is bare Mo(110), and the second is GaN(0001), with OH on three in four of the top Ga atoms and H₂O on the rest", "Selective deposition: MoO₂Cl₂ [dichlorodioxomolybdenum], with no inhibitor, on two surfaces. The first is bare Mo(110), and the second is each member in turn"], "method": "Plane-wave PAW DFT, on periodic slabs. Learned potentials quenched any glass and proposed the poses and paths, and r²SCAN+rVV10 refined the lowest, so it gives the structures, bond lengths and charges. The other functionals' energies are single points on those structures, with hybrids only where the slab has a gap. A lower pose or path may exist, and only a few sorts of first reaction were searched.", "known_errors": "Such calculations failed our test of whether they predict a measured selectivity. A kinetic rule, which we fixed beforehand, turned their energies into a call of growth on one surface, on the other, or with no selectivity. It was right for 22 of 50 published cases (44%), where always saying “no selectivity” is right for 25. Of the 25 selective cases it got 6 and had 3 backwards, and it called 9 of the other 25 selective. Where all the functionals agreed it was right for 19 of 38. On 24 further cases it got 11, as does that same guess. This tests the slabs, the energies and that rule together, and says nothing of any one energy's accuracy. The simpler comparisons of rates that are given here weren't tested themselves, and neither they nor the methods' agreement should be read as a forecast of whether or where a film grows. Each surface is one small, ideal patch, which is taken to stay as it is. A rate is that of the most reactive site that was found, however scarce, so a face with few such sites can seem as reactive as one with many. Steps, grain boundaries, dirt, later reactions, the precursor's decomposition in the gas and the growth of nuclei are left out, so a ratio of first steps' rates isn't a film's selectivity. This method's transition states missed our check against measurements: r²SCAN+rVV10 put 18 of 19, mostly of small molecules on silicon and metals, lower against the gas than experiments do, and was off by 0.38 eV on average (76% of their mean size, or 3.7 decades in a rate at 250 °C), and rev-vdW-DF2 by 0.30 eV (59%). A second check judged r²SCAN+rVV10's mean errors by pass marks that we fixed beforehand. Its measurements are mostly of small molecules, and its desorptions mostly of weakly bound ones, near 200 K. The 55 free-energy barriers to desorption from metals were 22% off, mostly too high, which passes, but is no better than guessing one value for all (rev-vdW-DF2 was 30% off, mostly too low, and misses). Without Au and Ag r²SCAN+rVV10's error is 32%, which would miss. The 31 on bare oxides and graphite were 18% off, which passes (rev-vdW-DF2 was 29% off, and misses). The 20 prefactors of desorption were 1.5 decades off, mostly too high, which only just passes, but is no better than guessing one value for all. The 16 free-energy barriers to a first reaction on metals were 26% off, mostly too low, which misses (rev-vdW-DF2 was 26% off, mostly too low, and misses). The 14 free-energy barriers to a layer's decomposition on metals were 51% off, mostly too high, which misses, and is no better than guessing one value for all (rev-vdW-DF2 was 50% off, and misses). The worst was four times too high, in a perfect layer that left its fragments no free site, and 3 more layers gave no value. The 10 chances that a precursor reacts at a collision were 4.2 decades off, too high in 8, which misses, and is no better than guessing one value for all (rev-vdW-DF2 was 4.0 decades off, too high in 8, and misses). About half of those references are our estimates from the dose that saturates a face, whereas the calculation is for its best site. The 12 chances that H₂ or CH₄ reacts at a collision with a metal were 1.6 decades off, too high in 12, which passes (rev-vdW-DF2 was 1.0 decades off, too high in 10, and passes). The 43 full layers' densities were 27% off, which misses. On metals the outcome was right for 42 of 43 molecules that react on heating, and 18 of 27 that leave whole, which misses. Another 5 of its slowest cases hadn't ended. No rate was checked for a precursor of Mo, Ru or Hf, on a native oxide, or for any precursor on a layer. The GaN slab isn't in its lowest form. The values here count from the slab as it was prepared, unless they say otherwise.", "definitions": "Energies are electronic ones, in eV, with no zero-point term. A binding energy, a top and a reaction energy count from the surface and the molecule apart, and are negative where they lie lower. A reaction's top is its highest saddle, or what stands in for one, and its products may lie higher still. Its barrier is that top above the whole molecule's bound state, as it's given. No barrier was searched between that state and the gas or a path's start, so the desorption barrier is taken as the binding's size. A reaction's values are those of the site where its path was followed, and its product may lie lower at another. A table of the fastest reaction's rates takes each method's own fastest at each temperature. A star marks what is bound to the surface, and ·H a molecule or ligand that has taken up a hydrogen.", "rates": {"about": "Rates are by transition-state theory, from each named method's energies on r²SCAN+rVV10's structures, with a value for each temperature. The spread is the range of the methods' logarithms. rev-vdW-DF2 and optB88-vdW are close kin, so their agreement shows little. Gases are ideal, with their translation, rigid rotation, symmetry number and spin. Calculated vibrations are r²SCAN+rVV10's harmonic ones, of the whole molecule and of the surface's light atoms that it engages. A small imaginary one counts as real, and any under 50 cm⁻¹ is raised to that. Estimated vibrations come from a rule of ours, which turns a gas's rigid motions into soft vibrations and is fitted to calculated ones, so their prefactors are only typical ones. On 919 calculated states, most of them outside that fit, it misses the free energy's thermal part by 12% on average (about 13-fold in a rate at 280 °C), and by far more with bulky ligands, so it's shifted to match a like calculated state where there is one. Every site is taken to cover 0.2 nm², to match the calculated one, to ignore its neighbours and to trap each molecule that strikes it while it's empty. Desorption follows from that by detailed balance. “At once” marks a constant over kT/h, about 10¹³ s⁻¹, where this theory fails and no spread is given. A reaction's rate is how fast an unreacted site is converted for good, if that were its only reaction. A product can fall back until its by-product leaves, or until a further step uses it up, which is assumed to take a second. Only the time that a site spends unreacted is counted, so a rate can exceed that step's. A reaction with no barrier, whose product lies below the bound molecule, is taken straight from the gas, with no wait as that molecule, so its rate is an upper limit. An H atom that splits off an arriving molecule on a metal is assumed not to return. The rate includes the wait for a molecule, so it can't exceed the collisions, and methods that all reach that limit may still differ on the barrier. Tunnelling, other conformers and a weakly bound molecule's free gliding are left out, so the spread isn't the whole error. These are single steps on an ideal face, and not rates of growth.", "celsius": [250, 400, 550], "pressures_Pa": {"precursor": 10, "co-reactant": 100}}, "surfaces": {"Mo(110)": {"is": "bare Mo(110)", "work_function_eV": {"r²SCAN+rVV10": 4.74}}, "GaN": {"is": "GaN(0001), with OH on three in four of the top Ga atoms and H₂O on the rest", "note": "The slab is undoped, so the field of the crystal's spontaneous polarisation isn't screened by carriers.", "slab's_band_edges_from_the_vacuum_eV": {"r²SCAN+rVV10": {"highest_filled": -6.6, "lowest_empty": -3.56}, "HSE06-D3(BJ)": {"highest_filled": -7.2, "lowest_empty": -3.44}}}}, "precursor_on_the_clean_surfaces": {"Mo(110)": {"cell": "1.12 nm², 64 atoms before the gas, 3×3 k-points and 540 eV", "doubts": ["Some of these results are doubtful; see the notes after them."], "whole_molecule": {"held_by": "4 bonds between its Mo and the face's Mo, 4 bonds between its O and the face's Mo and 5 bonds between its Cl and the face's Mo", "shortest_distances_Å": {"its Mo to the face's Mo": 2.39, "its O to the face's Mo": 1.91, "its Cl to the face's Mo": 2.51}, "its_most_stretched_bond": "Mo–Cl, by 27%", "bader_charge_of_the_bound_molecule_e": -2.42, "binding_energy_eV": {"r²SCAN+rVV10": -5.06, "rev-vdW-DF2": -4.54, "optB88-vdW": -4.52, "spread": "0.54 eV (11%)"}, "vibrations": "calculated", "desorption": {"log10_prefactor_per_second_at_400_C": 17.6, "log10_rate_constant_per_second": {"r²SCAN+rVV10": [-30.1, -19.5, -12.7], "rev-vdW-DF2": [-25.1, -15.5, -9.5], "optB88-vdW": [-24.9, -15.4, -9.4], "spread": [5.2, 4.1, 3.3]}}}, "fastest_reaction_by_r²SCAN+rVV10_at_400_C": {"equation": "MoO₂Cl₂ → MoO₂Cl* + Cl*", "doubts": ["Some of these results are doubtful; see the notes after them."], "sort": "scission of its Mo–Cl bond", "bader_charge_of_the_gas's_atoms_at_its_end_e": -2.71, "reaction_energy_eV": {"r²SCAN+rVV10": -5.98, "rev-vdW-DF2": -5.35, "optB88-vdW": -5.3, "spread": "0.68 eV (11%)"}, "vibrations": "calculated", "notes_on_the_results": {"doubts": ["No barrier was found on the path to its product, so its rate is an upper limit.", "Its reaction energy is that of a lower form of the product, to which no way was calculated."]}}, "log10_rate_of_the_fastest_reaction_per_site_per_second": {"r²SCAN+rVV10": [4.2, 4.2, 4.1], "rev-vdW-DF2": [4.2, 4.2, 4.1], "optB88-vdW": [4.2, 4.2, 4.1], "spread": [0.0, 0.0, 0.0]}, "other_reactions": [{"equation": "MoO₂Cl₂ → MoOCl* + O* + Cl*, in which further bonds part too", "doubts": ["Some of these results are doubtful; see the notes after them."], "r²SCAN+rVV10": {"top_eV": -5.16, "reaction_energy_eV": -6.15}, "notes_on_the_results": {"doubts": ["Another proposed path, which might be lower, came to nothing in DFT.", "One of its bonds parts where no saddle was located, so its saddle is that of another stage.", "Bonds other than its own changed too, and the energies include that."]}}], "notes_on_the_results": {"doubts": ["The bound molecule has a bond far longer than in the gas (Mo–Cl, by 27%), so it's only loosely called whole.", "The single point of the bound molecule has a force of 0.18 eV/Å, where the run that made its structure had 0.02. That run had no spin, and the single point has moments."]}}, "GaN": {"cell": "1.05 nm², 132 atoms before the gas, 2×2 k-points and 540 eV", "doubts": ["Some of these results are doubtful; see the notes after them."], "whole_molecule": {"held_by": "2 bonds between its Mo and the face's O, 1 bond between its O and the face's Ga, 4 hydrogen bonds between its Cl and the face's H and 1 hydrogen bond between its O and the face's H", "shortest_distances_Å": {"its Mo to the face's O": 1.8, "its O to the face's Ga": 1.88, "its Cl to the face's H": 2.08}, "its_most_stretched_bond": "Mo–Cl, by 11%", "bader_charge_of_the_bound_molecule_e": -0.48, "binding_energy_eV": {"r²SCAN+rVV10": -1.63, "rev-vdW-DF2": -1.14, "optB88-vdW": -1.31, "HSE06-D3(BJ)": -1.64, "ωB97M-V": -1.47, "spread": "0.50 eV (31%)"}, "vibrations": "calculated", "desorption": {"log10_prefactor_per_second_at_400_C": 19.4, "log10_rate_constant_per_second": {"r²SCAN+rVV10": [4.4, 7.8, 9.9], "rev-vdW-DF2": [9.2, 11.5, 12.9], "optB88-vdW": [7.6, 10.2, 11.9], "HSE06-D3(BJ)": [4.4, 7.8, 9.9], "ωB97M-V": [6.1, 9.1, 10.9], "spread": [4.8, 3.7, 3.0]}}}, "fastest_reaction_by_r²SCAN+rVV10_at_400_C": {"equation": "O–H* + MoO₂Cl₂ → O–MoO₂Cl* + HCl", "sort": "exchange of its Cl with the face's O–H", "lengths_at_its_top_Å": {"O–H, parting": 1.37, "H–Cl, forming": 1.44, "Mo–O, forming": 1.96}, "barrier_eV": {"r²SCAN+rVV10": 1.11, "rev-vdW-DF2": 1.03, "optB88-vdW": 1.06, "HSE06-D3(BJ)": 1.1, "ωB97M-V": 1.24, "spread": "0.21 eV (19%)"}, "top_eV": {"r²SCAN+rVV10": -0.52, "rev-vdW-DF2": -0.12, "optB88-vdW": -0.24, "HSE06-D3(BJ)": -0.54, "ωB97M-V": -0.22, "spread": "0.42 eV (81%)"}, "reaction_energy_with_the_by_product_in_the_gas_eV": {"r²SCAN+rVV10": -0.38, "rev-vdW-DF2": -0.07, "optB88-vdW": -0.14, "HSE06-D3(BJ)": -0.45, "ωB97M-V": -0.19, "spread": "0.38 eV (100%)"}, "desorption_barrier_of_the_by_product_eV": {"r²SCAN+rVV10": 0.42, "rev-vdW-DF2": 0.33, "optB88-vdW": 0.39, "HSE06-D3(BJ)": 0.41, "ωB97M-V": 0.38, "spread": "0.09 eV (21%)"}, "vibrations": "calculated", "log10_prefactor_per_second_at_400_C": 12.6, "notes_on_the_results": {"doubts": ["A path with a saddle 0.51 eV lower was passed over, for its poorer product or its other stages."]}}, "log10_rate_of_the_fastest_reaction_per_site_per_second": {"r²SCAN+rVV10": [2.7, 1.6, 0.8], "rev-vdW-DF2": [-1.0, -1.4, -1.6], "optB88-vdW": [0.2, -0.5, -0.9], "HSE06-D3(BJ)": [2.8, 1.7, 0.9], "ωB97M-V": [0.0, -0.6, -1.0], "spread": [3.8, 3.1, 2.5]}, "other_reactions": [{"equation": "O–H* + MoO₂Cl₂ → O–MoOCl₂(OH)*", "r²SCAN+rVV10": {"top_eV": -0.74, "reaction_energy_eV": -0.96}, "notes_on_the_results": {"doubts": ["At 400 °C its product mostly falls back."]}}], "notes_on_the_results": {"doubts": ["The face has rearranged under the bound molecule, in that 1 of its Ga–O and 3 of its O–H bonds parted. The binding includes that, and no barrier to it was searched for."]}}}, "co_reactant_on_the_clean_surface": {"Mo(110)": {"cell": "1.12 nm², 64 atoms before the gas, 3×3 k-points and 510 eV", "whole_molecule": {"held_by": "2 bonds between its H and the face's Mo", "shortest_distances_Å": {"its H to the face's Mo": 1.88}, "its_most_stretched_bond": "H–H, by 17%", "bader_charge_of_the_bound_molecule_e": -0.17, "binding_energy_eV": {"r²SCAN+rVV10": -0.5, "rev-vdW-DF2": -0.4, "optB88-vdW": -0.35, "spread": "0.15 eV (30%)"}, "vibrations": "calculated", "desorption": {"log10_prefactor_per_second_at_400_C": 14.4, "log10_rate_constant_per_second": {"r²SCAN+rVV10": [10.2, 11.2, 11.7], "rev-vdW-DF2": [11.1, 11.9, 12.3], "optB88-vdW": [11.6, 12.3, 12.6], "spread": [1.4, 1.1, 0.9]}}}, "fastest_reaction_by_r²SCAN+rVV10_at_400_C": {"equation": "H₂ → H* + H*", "doubts": ["Some of these results are doubtful; see the notes after them."], "sort": "scission of its H–H bond", "lengths_at_its_top_Å": {"H–H, parting": 1.06}, "bader_charge_of_the_gas's_atoms_at_its_end_e": -0.98, "barrier_eV": {"r²SCAN+rVV10": 0.05, "rev-vdW-DF2": 0.07, "optB88-vdW": 0.08, "spread": "0.03 eV"}, "top_eV": {"r²SCAN+rVV10": -0.45, "rev-vdW-DF2": -0.34, "optB88-vdW": -0.27, "spread": "0.18 eV (40%)"}, "reaction_energy_eV": {"r²SCAN+rVV10": -1.62, "rev-vdW-DF2": -1.41, "optB88-vdW": -1.33, "spread": "0.29 eV (18%)"}, "vibrations": "calculated", "log10_prefactor_per_second_at_400_C": 13.0, "notes_on_the_results": {"doubts": ["By r²SCAN+rVV10 at 400 °C its H could return within a second, so its rate holds only if that H is carried off."]}}, "log10_rate_of_the_fastest_reaction_per_site_per_second": {"r²SCAN+rVV10": [6.2, 6.2, 6.1], "rev-vdW-DF2": [6.2, 6.1, 6.0], "optB88-vdW": [6.2, 6.0, 5.9], "spread": [0.0, 0.2, 0.2]}}}, "comparison": {"about": "These are calculated steps on ideal slabs, and no forecast of whether or where a film grows, even where the methods agree. A rule that we built on such steps called 22 of 50 published cases of selective deposition rightly (44%), where always saying “no selectivity” gets 25. What follows comes from the same states as the rates above. The precursor's uptake is how often an empty site gains it for at least a second. Where the bound molecule stays that long, every collision is assumed to count, less any that a calculated saddle before that state turns back. Otherwise it's the collisions times the chance of its likeliest reaction that leaves its central atom there. It has a range where a product can fall back or carry that atom off, or where the whole molecule, if it ignored its neighbours, would fill most sites but leaves within a second, as the further step that uses that state up takes a second or no time. Where r²SCAN+rVV10 has a by-product leave within that second, its calculated exit is the further step, and gives no range.", "log10_of_the_precursor's_uptake_on_Mo(110)_over_that_on_GaN": {"r²SCAN+rVV10": ["0.2 to 1.3", "1.3 to 2.5", "2.3 to 3.3"], "rev-vdW-DF2": ["2.3 to 5.2", "3.3 to 5.6", "3.9 to 5.8"], "optB88-vdW": ["0.8 to 4.0", "2.1 to 4.6", "2.9 to 5.0"], "spread": [3.9, 3.1, 2.5]}, "at_400_C": "By r²SCAN+rVV10, on Mo(110) the precursor binds by 5.1 eV and stays, and is assumed to be taken up at every collision, which is an upper limit, as any barrier on its way in is left out. On Mo(110) its bound state already has a bond far longer than in the gas, and so is partly reacted. On GaN the precursor is taken up by reacting (O–H* + MoO₂Cl₂ → O–MoO₂Cl* + HCl), at about 10^2 s⁻¹, or at about 10^3 s⁻¹ if the product of another path (O–H* + MoO₂Cl₂ → O–MoOCl₂(OH)*), which can fall back, is used up at once. On GaN part of that reaction's way has no calculated top, so the rate may be too high. On GaN that reaction may have an easier way than the one that is given, so the rate may be too low. Its calculated uptake is at least tenfold faster on Mo(110) by all 3 methods. It's over 1 s⁻¹ on both by r²SCAN+rVV10."}, "run_times": {"about": "Measured hours of all the calculations that this pair draws on, most of which other records share. A card is a GPU.", "programs": ["dft", "dft", "PET-MAD-S 1.6.0", "dft-python", "simple-dftd3 1.7"], "r²SCAN+rVV10": {"core_hours": 562.86}, "rev-vdW-DF2": {"core_hours": 26.11}, "optB88-vdW": {"core_hours": 23.53}, "HSE06-D3(BJ)": {"core_hours": 74.07}, "ωB97M-V": {"core_hours": 183.54}, "searches, and other runs": {"core_hours": 136.48, "card_hours": 0.11}}}